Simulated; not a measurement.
{"formula": "Na3CeMn2Se6", "space_group": "C2/m", "property": "plasma frequency and Fermi velocity", "method": {"name": "r²SCAN", "program": "The DFT code and BoltzTraP2 26.3.1", "known_error": "In our tests on 28 metals, its plasma frequencies missed the measured ones by 13% in the median and were mostly too high, most of all in the magnets Fe and FeSn, at 1.7 and 2.6 times the measured."}, "notes": ["BoltzTraP2 interpolated the bands from 597 irreducible k-points. The sums over the Fermi surface are at 300 K, without spin–orbit coupling. The plasma frequency is Drude's, unscreened. All electrons are taken to have one mean free path λ, which isn't calculated. Correlations that make electrons heavier are left out.", "These are the figures of the magnetic order that is given, and can change much with that order.", "Where Ce's 4f states lie at the Fermi level, their correlation can make the real velocity and plasma frequency far lower.", "The remaining notes are on the crystal's structure and ground state.", "r²SCAN leaves the 4f electron of trivalent Ce at the Fermi level, which can make an insulator a metal. A partly filled 4f shell has several states in r²SCAN, and a calculation can end in one that is up to 0.1 eV per atom above the lowest.", "Without a U, r²SCAN can turn an insulating sulfide or selenide with moments into a metal, as r²SCAN did GaV₄S₈ in our tests, though most such metals had no gap in HSE06 either.", "r²SCAN can give a metal moments that are too large, or that the real one lacks, and can choose the wrong order."], "caution": "The crystal's structure or ground state is in some doubt; see the notes after the results.", "structure": {"cell": {"a": 6.824, "b": 11.839, "c": 7.322, "beta": 108.19}, "sites": [["Na", "2a", 0, 0, 0], ["Na", "4g", 0, 0.3375, 0], ["Ce", "2d", 0, 0.5, 0.5], ["Mn", "4h", 0, 0.1671, 0.5], ["Se", "4i", 0.2209, 0, 0.7195], ["Se", "8j", 0.2497, 0.1763, 0.2804]], "relaxed_in": "r²SCAN", "starting_structure": "a calculated one from the Alexandria database"}, "values": {"plasma_frequency_eV": 1.1, "rms_fermi_velocity_1e5_m_per_s": 1.86, "resistivity_times_mean_free_path_1e-16_ohm_m2": 79.5, "lowest_plasma_frequency_eV": 0.54, "highest_plasma_frequency_eV": 1.35, "resistivity_times_mean_free_path_along_best_axis_1e-16_ohm_m2": 54.5, "resistivity_times_mean_free_path_along_worst_axis_1e-16_ohm_m2": 277, "spin_polarisation_of_current_percent": 100}, "ground_state": {"method": "r²SCAN", "program": "dft", "energy_above_hull_meV_per_atom": 21, "magnetic_order": "ferromagnetic", "kind_of_order_is_decided_in_this_method": false}, "notes_on_the_results": {"notes": ["The plasma frequency is 1.35 eV along a, 1.24 along b and 0.54 normal to the ab plane, with a root mean square of 1.10.", "The resistivity times λ is 54.5 × 10⁻¹⁶ Ω m² along a, 63.4 along b and 277 normal to the ab plane, with a harmonic mean of 79.5.", "The mean plasma frequency is 1.10 eV for the majority spin and 0.00 eV for the minority spin, which add in squares. In these sums the two spins have 0.32 and 0.00 states per eV and atom. With one relaxation time, the current's spin polarisation is 100%, in favour of the majority spin.", "The remaining notes are on the crystal's structure and ground state.", "The magnetic order is undecided, since the lowest states are too close to rank with confidence."]}, "run_times": {"this_property": ["r²SCAN single point with band energies, 5 runs (12 atoms, 360 k-points, spin-polarised): from 31 s (bands at 88 k-points) to 98 s (bands at 320 k-points) on 16 vCPUs, summing to 6.6 min.", "BoltzTraP2, band interpolation and Boltzmann transport, 3 runs (12 atoms, 6 bands): from 3 s (88 irreducible k-points) to 3 s (597 irreducible k-points) on 4 vCPUs (AMD EPYC), summing to 9 s.", "Together these used 1.8 vCPU-hours."]}}